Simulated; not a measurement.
{"formula": "ZrCoBi", "space_group": "F-43m", "property": "point defect", "of": {"defect": "Te on Bi's site"}, "method": {"name": "r²SCAN supercell at one k-point, searched from several starting structures in PBEsol, corrected for its size, and set against HSE06's band edges", "program": "VASP 6.6.1, with our DFT code for the band edges and the permittivity, and pydefect 0.10.1 for the correction", "known_error": "Twenty donors' levels were 0.15 eV from measured ones on average, but the seven deeper than 0.1 eV were 0.4 off and the worst 1.4; formation energies were 0.5 eV off for Schottky and Frenkel pairs, nearly all in halides, and a like calculation of neutral oxygen vacancies was 0.8 eV off."}, "notes": ["Charges from +1 to −1 were calculated, in a supercell of 48 atoms whose images lie 10.7 Å apart. There, at one mean-value k-point, away from Γ, VASP relaxed eight defect structures with PBEsol, and then, with r²SCAN, the best at each charge that the defect held. A relaxation stops, often at its first step in the second functional, once it is predicted to gain under 4 meV more in the first or 8 meV in the second, and that gain is counted. One that runs out of steps may have up to 50 meV left. The size correction (after Kumagai and Oba) uses a static permittivity of 28.", "Only the nearest neighbours are listed, so longer bonds may be left out. HSE06 may make the gap of a non-magnetic compound of Co far too wide, as it does pyrite's by over 1 eV, so levels may lie nearer one edge or both than is given. The edges' error also passes into the formation energies of charged states, and of those with a shallow or localised carrier."], "caution": "Some of these results are doubtful; see the notes after them.", "structure": {"cell": {"a": 6.184}, "sites": [["Zr", "4a", 0, 0, 0], ["Co", "4c", 0.25, 0.25, 0.25], ["Bi", "4b", 0.5, 0.5, 0.5]], "relaxed_in": "r²SCAN", "starting_structure": "a calculated one from the Materials Project"}, "values": {"host_band_gap_eV": 1.31, "stable_charges": [1, 0], "further_charges_may_be_stable": true, "transition_levels": [{"charges": "+1/0", "above_valence_band_eV": 1.29, "below_conduction_band_eV": 0.03, "kind": "shallow donor"}], "formation_energy_with_fermi_level_at_valence_band_top_eV": {"+1": -0.79, "0": 0.5}, "formation_energy_with_fermi_level_in_mid_gap_eV": -0.13, "growth_for_these_energies": {"favours_the_defect": "most", "chemical_potentials_from_elements_at_0_K_eV": {"Te": -1.19, "Bi": -0.32}, "in_equilibrium_with": ["elemental Co", "solid Zr₆Co₂₃ from the Materials Project", "solid Zr₃Te₄ (structure by analogy)"]}}, "ground_state": {"method": "r²SCAN", "program": "our DFT code", "energy_above_hull_meV_per_atom": 0, "magnetic_order": "none"}, "notes_on_the_results": {"notes": ["Aligned by the mean electrostatic potential, HSE06's valence-band top lies 0.26 eV below r²SCAN's, and its conduction-band bottom 0.08 eV below r²SCAN's, whose gap is 1.13 eV with the supercell's settings. These values leave out spin–orbit coupling, which narrows the ground state's gap by 0.03 eV. Unless it is said below, a deep level stays put while those edges move, so its depth changes by that edge's shift.", "The level (+1/0) is shallow: no deeper state of its electron was found by a search that began in PBEsol, and a hydrogen-like model with a calculated band mass of 1.5 free-electron masses binds it by roughly 0.026 eV.", "At a charge of +1, it has 4 Co at 2.59 Å and 6 Zr at 3.09 Å, where Bi had 4 Co at 2.68 Å and 6 Zr at 3.09 Å.", "This method can miss carriers that trap themselves on low-spin Co in its oxides, so it may miss one on Co here, and a shallow level may in truth be deep. At a charge of −1 the extra electrons spread widely from each of the search's usual starting structures that settled in PBEsol, whose conduction band lies too low. So four distorted starting structures were relaxed again at a k-point where that band lies 0.31 eV higher. None gave a settled structure with those electrons localised in the gap. A DX centre isn't ruled out.", "With the Fermi level less than 0.79 eV above the valence-band top its energy is below zero, so it would form until it had pushed the Fermi level back.", "The remaining notes are on the crystal's structure and ground state.", "Spin–orbit coupling narrows the gap in r²SCAN little, if at all. In our tests on such compounds of Pb, Bi or Po, that gap was typically 20 to 30% narrower than HSE06's, which may itself be too wide."]}, "run_times": {"this_property": ["Our DFT code, r²SCAN single point (3 atoms, 6×6×6 k-mesh): 4 s on 4 vCPUs (AMD EPYC).", "Our DFT code, HSE06 single point with band energies (3 atoms, 6×6×6 k-mesh, bands at 2 k-points): 18 s on 16 vCPUs (AMD EPYC).", "Our DFT code, r²SCAN single point with band energies (3 atoms, 7×7×7 k-mesh, bands at 4 k-points): 5 s on 4 vCPUs (AMD EPYC).", "Our DFT code, r²SCAN DFPT Γ-point phonons, permittivity and Born charges with their ground state (3 atoms, 6×6×6 k-mesh, further k-points of its own for the field's response): 10 s on 4 vCPUs (AMD EPYC).", "pydefect, finite-size charge corrections, 7 runs: 2 s each on 4 vCPUs, summing to 14 s.", "Its runs, timed or not, include those on the perfect crystal, and any on an element, but not those behind its hull of competing phases."]}}